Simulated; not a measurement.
{"formula": "CoIr2Pd", "space_group": "R-3m", "property": "orbital make-up of the electronic states", "method": {"name": "r²SCAN, with Löwdin's projections of the states", "program": "our DFT code", "known_error": "In our tests on 61 crystals, our DFT code and VASP agreed within 0.05 eV on a centre and 1 point on a share nine times in ten, but another choice of orbitals often changes a share by 10 to 60% of itself, and typically moves a centre by 0.1 eV, or by 0.3 for an early metal's d and 0.7 for a metal's p."}, "notes": ["Our DFT code projects the states on free atoms' orbitals, made orthogonal by Löwdin's method, and our own script averages over energy, so counts and shares are approximate.", "A shell's centre is the mean energy of the middle 80% of its filled states, over all its element's atoms, and its marks are the means around their 10% and 90% points. Its count includes its share of the bonds, so a formally empty shell has one too.", "Energies are from the Fermi level, and states are counted down to −12 eV. A shell may have gaps between its marks, so its centre is a mean and needn't be a level. Weight in a distant band can pull a mark far out, and the centre too.", "Densities of states are of both spins, and are converged to about 5%, except beside narrow peaks and in dips. Those at the Fermi level are averaged over about 0.1 eV, so beside a steep edge they take in its tail.", "The rest of the states lies in shells that aren't named, such as most elements' outer s, or in no orbital, as between the atoms. Most metals' empty p shells aren't projected on, so their neighbours' counts and shares take in part of that weight.", "These states are calculated without spin–orbit coupling, which would split Ir 5d.", "The remaining notes are on the crystal's structure and ground state.", "r²SCAN puts the magnetic metals Cr, Fe and Co too low in energy beside many of their compounds, so one that has been made can seem unstable, most of all where that element is among its competing phases.", "r²SCAN can give a metal moments that are too large, or that the real one lacks, and can choose the wrong order."], "values": {"filled_shells": {"Co 3d": {"electrons_per_atom": 7.6, "centre_eV": -2.91, "lower_mark_eV": -5.2, "upper_mark_eV": -0.7}, "Ir 5d": {"electrons_per_atom": 7.9, "centre_eV": -3.46, "lower_mark_eV": -6.2, "upper_mark_eV": -0.7}, "Pd 4d": {"electrons_per_atom": 9.2, "centre_eV": -3.1, "lower_mark_eV": -5.5, "upper_mark_eV": -0.8}}, "states_at_the_fermi_level_per_eV_per_atom": 1.22, "mean_states_per_eV_per_atom_in_ranges_from_the_fermi_level": {"−1.5 to 0 eV": 1.26, "−0.3 to 0 eV": 1.28, "0 to 0.3 eV": 1.02, "0 to 1.5 eV": 0.9}, "shares_at_the_fermi_level_percent": {"Ir 5d": 47, "Co 3d": 25, "Pd 4d": 22, "the rest": 6}, "states_at_the_fermi_level_per_eV_per_atom_of_its_element": {"Co 3d": 1.23, "Ir 5d": 1.15, "Pd 4d": 1.09}}, "structure": {"cell": {"a": 2.693, "c": 26.155}, "sites": [["Co", "3a", 0, 0, 0], ["Ir", "6c", 0, 0, 0.2551], ["Pd", "3b", 0, 0, 0.5]], "relaxed_in": "r²SCAN", "starting_structure": "a calculated one from the Alexandria database"}, "ground_state": {"method": "r²SCAN", "program": "our DFT code", "energy_above_hull_meV_per_atom": 71, "magnetic_order": "antiferromagnetic"}, "notes_on_the_results": {"notes": ["Within 1.5 eV of the Fermi level the density of states, per eV and atom and averaged over about 0.1 eV, is highest (1.61) at the lower end of that range. Within 1.5 eV of the Fermi level it is lowest (0.38) at the upper end of that range."]}, "run_times": {"this_property": ["Our DFT code, r²SCAN single point with density of states (8 atoms, 15×15×15 k-mesh, 28×28×28 k-mesh for the density of states, spin-polarised): 3.3 min on 16 vCPUs (AMD EPYC)."]}}